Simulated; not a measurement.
{"property": "capture of carriers at a defect's level", "host": "Hf₀.₅Zr₀.₅O₂ in hafnia's polar orthorhombic form, with Hf and Zr in alternate (001) planes", "formula": "HfZrO4", "space_group": "Pc", "defect": "Al on a site of Hf next to C on a site of O", "symbol": "Al_Hf–C_O", "level": "(0/-1)", "lies_on": "site 2 of O's 4 kinds (2 Hf and 1 Zr at a mean 2.11 Å in the crystal)", "method": "Every value is calculated by DFT, and not measured, in our plane-wave PAW DFT code. Each is under its method's name: the screened hybrid HSE06; DD-r²SCAN, which is r²SCAN with a share of 1/ε∞ = 0.205 of unscreened exact exchange; the middle-range hybrid HISS; or plain r²SCAN, whose gap is too narrow. The cell has 144 sites, on r²SCAN's lattice, with one mean-value k-point and smooth cutoffs centred on 510 eV (HSE06 and HISS) and 540 eV (DD-r²SCAN and r²SCAN). Each charge's start came from a search of many sites, shapes and spins in r²SCAN and HSE06, on an earlier build. HSE06 relaxed those starts. To find two states that a downhill path joins, one charge's structure is then given the other charge and relaxed. Each method relaxed both states at those spins, and followed each along the line through the minima, with closed shells kept unpolarised. Lower electronic states were searched for at both minima's structures, and not at the other points. The points take a looser SCF tolerance than the default, which moved a test's energy by under 0.2 meV. Where the carrier leaves its orbital on the defect, the difference of the two curves is extended as a straight line. Levels have Kumagai and Oba's correction (Phys. Rev. B 89, 195205), and count from that method's own band edges. The ions beyond the cell are added, as a second vibration that a point charge displaces, to the relaxation energies, Huang–Rhys factors, light, barriers and cross-sections. Cross-sections follow Alkauskas, Yan and Van de Walle (Phys. Rev. B 90, 075202), on each method's anharmonic curves. All take HSE06's electron–phonon coupling with the bands within 26 meV of the edge, uncorrected for the cell's charge, and a point charge's Sommerfeld factor at HSE06's harmonic mean mass. That analysis is by our own code. There is no spin–orbit coupling, dispersion term, vibrational entropy or narrowing of the gap by vibrations.", "lab_check": {"result": "This kind missed most of the marks that were set before it was compared with measurements. Only its levels passed. The figures are HSE06's, mostly for Si, Ge and GaN, and no gate oxide or silicon nitride was checked.", "levels": "Passed in HSE06 and DD-r²SCAN, and missed in the other two. 55 of 57 were found, and missed by 0.13 eV on average (10% of the gap), and by up to 0.67. DD-r²SCAN's missed by 0.13, HISS's by 0.18 and r²SCAN's by 0.28. Differences within a host missed by 0.14 eV, which is 90% of their mean size, though those over 0.2 eV had the right sign in 93% of pairs. The only three in oxides (Ga₂O₃ and ZnO) were all about 0.4 eV too shallow (34 to 71% of their depth). HSE06's gaps of GaN and AlN are 8% too narrow, and the other hybrids' 5 to 16% too wide. Oxides' gaps may be further off.", "relaxation_energies": "Missed. 20 were too large by 0.17 eV on average (53% of the measured mean), as an offset and not a factor, and the other hybrids' were larger still. In GaN about 0.07 eV of that comes from how the measured ones are defined. Changes within a host were good to 28%, and those over 0.1 eV had the right sign in 96% of pairs. Ten phonon energies were 37% too low, largely as they leave out the ions beyond the cell.", "light": "Missed. All 16 energies were too low, by 0.45 eV on average (17%; DD-r²SCAN's missed by 12% and HISS's by 11%) and by up to 1.3 in ZnO, though changes over 0.2 eV within a host all had the right sign. Ten widths in GaN were within 11% on average, but their order was unreliable.", "cross_sections": "Missed badly. 30 of 44 got a value. The 16 that release under three times their relaxation energy were off by a median factor of 10, and by up to 10⁵. The other 14 were off by a median factor of about 6,000, and by up to 10¹⁰ or more, nearly all too low, as were all 7 at attractive centres.", "barriers": "Missed. The cross-sections' own had a value for only 11, which missed by 0.02 eV on average, or as much as their size. Of the 16 classical barriers on the curves, 8 were under 0.1 eV, and the rest were 0.12 to 2.3 eV. So a high barrier or a small cross-section here doesn't show that the real capture is slow."}, "known_error": "A random sample, of 69 levels of 25 defects, was repeated in HSE06 in a cell about twice as large, at one k-point. In gaps over 2 eV the levels moved by 0.3% of the gap on average, the relaxation energies by 1.5% of their mean and the barriers by 5% of theirs. In narrower gaps those were 1.3%, 7% and 27%, the last mostly in a few cases. Cross-sections typically moved under twofold, but at worst by over 10⁵ (in Ge). By the later, fuller set of those repeats, about one in nine distances between the minima, and one in seven Huang–Rhys factors, moved by 10% or more. Searching 26 crossings in all coordinates changed their barriers by about 20% of their mean, and lowered 5 by over 0.1 eV. In a small cell, VASP's HSE06 repeated 172 sums of the two relaxation energies to 0.3% of their mean in the wider gaps, and to 0.5% in the narrower. In one more it ended in another electronic state, and was 55% higher. A barrier that rests on an extended curve is rough. Searching 61 defects again, with three times the random moves, found a lower state at 7 of their 183 stable charges (4%).", "definitions": "Q is the mass-weighted distance along the straight line from the higher charge's minimum (x = 0) to the lower's (x = 1). A charge's relaxation energy is its energy at the other's structure above its own minimum. Its phonon energy is from the cell's curvature along Q about that minimum, and its Huang–Rhys factor counts the phonons in its relaxation. A barrier on the curves is the least classical energy at which the two states meet, with the carrier at its band's edge. Tunnelling or a crossing off the line can make a real activation energy far lower, and a repulsive centre's field adds to it. Marcus's is (released − λ)²/4λ, for the mean relaxation energy λ, where the two are within twofold. A capture is inverted if it releases more than the final charge's relaxation energy. Light's energies are vertical ones, between the level and that band's edge. They're given where they lie in the gap and both charges keep the carrier on the defect, and don't show that it glows. A width is at half height, for a Gaussian. It takes one vibration along the line for all those in the cell, and so is narrower than they would give wherever soft and stiff ones both take part. A cross-section is for direct capture by many phonons alone, into one final structure, and is the coefficient over √(3kT/m), with the density-of-states mass. It leaves out capture through excited or hydrogen-like states, other vibrations, Auger capture and light, so a real one can be far larger. The carrier is taken to be in its band, though many oxides trap holes by themselves. A host's atom between the sites, with an empty site beside it, has sometimes just swung aside by about 1 Å, with its bonds whole. A small v is a vacancy.", "notes_with_values_in_HSE06_unless_they_name_another_method": ["In this host HSE06 traps a hole with no defect, about 0.35 eV from its band's edge. So a defect binds one only by as much as its level is deeper than that.", "Some of these results are doubtful; see the notes after them."], "band_gap_eV": {"HSE06": 5.62, "DD-r²SCAN": 6.33, "HISS": 6.49, "r²SCAN": 4.47}, "level_above_valence_band_eV": {"HSE06": 3.44, "DD-r²SCAN": 3.89, "HISS": 4.13, "r²SCAN": 2.71}, "distance_between_the_minima_u½Å": {"HSE06": 2.69, "DD-r²SCAN": 2.7, "HISS": 2.74, "r²SCAN": 2.68}, "longest_move_of_an_atom_Å": {"HSE06": 0.17, "DD-r²SCAN": 0.17, "HISS": 0.17, "r²SCAN": 0.17}, "part_of_each_relaxation_energy_from_ions_beyond_the_cell_eV": 0.29, "states": [{"charge": 0, "net_spin_μB": 1, "structure_in_HSE06": "One Al lies 0.47 Å from a 7-fold site of Hf, with 5 O at 1.83 to 2.00 Å and 1 C at 2.21 Å. One C lies 0.64 Å from a 3-fold site of O, with 1 O at 1.40 Å, 1 Al at 2.21 Å, 1 Hf at 2.23 Å and 2 Zr at 2.32 to 2.54 Å. Those two atoms are 2.21 Å apart. Of the host's other atoms, these have drawn apart: O–Hf from 2.14 to 3.07 Å.", "relaxation_energy_eV": {"HSE06": 1.17, "DD-r²SCAN": 1.2, "HISS": 1.25, "r²SCAN": 1.12}, "phonon_energy_meV": {"HSE06": 32, "DD-r²SCAN": 33, "HISS": 33, "r²SCAN": 32}, "Huang_Rhys_factor": {"HSE06": 31.0, "DD-r²SCAN": 31.0, "HISS": 32.0, "r²SCAN": 30.0}}, {"charge": -1, "net_spin_μB": 0, "structure_in_HSE06": "One Al lies 0.42 Å from a 7-fold site of Hf, with 5 O at 1.86 to 2.01 Å and 1 C at 2.13 Å. One C lies 0.63 Å from a 3-fold site of O, with 1 O at 1.52 Å, 1 Al at 2.13 Å, 2 Zr at 2.15 to 2.48 Å and 1 Hf at 2.17 Å. Those two atoms are 2.13 Å apart. Of the host's other atoms, these have drawn apart: O–Hf from 2.14 to 2.91 Å.", "relaxation_energy_eV": {"HSE06": 1.12, "DD-r²SCAN": 1.15, "HISS": 1.2, "r²SCAN": 1.05}, "phonon_energy_meV": {"HSE06": 32, "DD-r²SCAN": 32, "HISS": 33, "r²SCAN": 31}, "Huang_Rhys_factor": {"HSE06": 29.0, "DD-r²SCAN": 30.0, "HISS": 31.0, "r²SCAN": 28.0}}], "electron_capture": {"reaction": "Al_Hf–C_O(0) + e⁻ → Al_Hf–C_O(-1)", "centre": "neutral", "energy_released_eV": {"HSE06": 2.18, "DD-r²SCAN": 2.45, "HISS": 2.37, "r²SCAN": 1.76}, "Marcus's_barrier_eV": {"HSE06": 0.24, "DD-r²SCAN": 0.34, "HISS": 0.27, "r²SCAN": 0.1}, "emitted_light_eV": {"HSE06": 1.06, "DD-r²SCAN": 1.3, "HISS": 1.17, "r²SCAN": 0.71}, "its_width_at_0_K_eV": {"HSE06": 0.51, "DD-r²SCAN": 0.52, "HISS": 0.53, "r²SCAN": 0.49}, "absorbed_light_that_frees_the_carrier_eV": {"HSE06": 3.34, "DD-r²SCAN": 3.65, "HISS": 3.62, "r²SCAN": 2.88}, "doubts_on_the_cross_section": "With the coupling at Al_Hf–C_O(0) instead, HSE06 gives 1.4e-19 cm².", "direct_multiphonon_cross_section_at_300_K_cm²": {"HSE06": 1e-17, "DD-r²SCAN": 5.2e-19, "HISS": 4.3e-18, "r²SCAN": 3.3e-16}, "its_range_among_the_hybrids_in_decades": 1.3, "in_HSE06": {"coupling_eV_per_u½Å": 0.022, "coupling_taken_at": "Al_Hf–C_O(-1)", "Sommerfeld_factor_at_300_K": 1.0, "coefficient_at_300_K_cm³_per_s": 8.8e-11, "cross_section_cm²": {"150 K": 3.8e-18, "450 K": 2.9e-17}, "its_activation_energy_near_300_K_eV": 0.06}}, "hole_capture": {"reaction": "Al_Hf–C_O(-1) + h⁺ → Al_Hf–C_O(0)", "centre": "attractive", "energy_released_eV": {"HSE06": 3.44, "DD-r²SCAN": 3.89, "HISS": 4.13, "r²SCAN": 2.71}, "barrier_rests_on_an_extended_curve_in": "HSE06, DD-r²SCAN and HISS", "Marcus's_barrier_eV": {"HSE06": 1.16, "DD-r²SCAN": 1.57, "HISS": 1.72, "r²SCAN": 0.61}, "emitted_light_eV": {"HSE06": 2.28, "DD-r²SCAN": 2.68, "HISS": 2.88, "r²SCAN": 1.59}, "its_width_at_0_K_eV": {"HSE06": 0.53, "DD-r²SCAN": 0.54, "HISS": 0.55, "r²SCAN": 0.52}, "absorbed_light_that_frees_the_carrier_eV": {"HSE06": 4.56, "DD-r²SCAN": 5.03, "HISS": 5.33, "r²SCAN": 3.76}, "doubts_on_the_cross_section": "An attractive centre often captures much faster through its hydrogen-like states.", "direct_multiphonon_cross_section_at_300_K_cm²": {"HSE06": "under 1e-24", "DD-r²SCAN": "under 1e-24", "HISS": "under 1e-24", "r²SCAN": 6.8e-20}, "in_HSE06": {"coupling_eV_per_u½Å": 0.017, "coupling_taken_at": "Al_Hf–C_O(0)", "Sommerfeld_factor_at_300_K": 9.0}}, "agreement_between_methods": {"the_level_lies": {"in the gap's upper half": "HSE06, DD-r²SCAN, HISS and r²SCAN"}, "the_lower_barrier_on_the_curves_is": {"the electron's": "HSE06, DD-r²SCAN, HISS and r²SCAN"}, "the_electron's_capture_is": {"inverted": "HSE06, DD-r²SCAN, HISS and r²SCAN"}, "the_hole's_capture_is": {"inverted": "HSE06, DD-r²SCAN, HISS and r²SCAN"}, "range_of_λ_among_the_hybrids_as_percent_of_its_mean": 7}, "atoms_in_HSE06": {"orbital_that_takes_the_carrier": "By Löwdin's projections at x = 0.5 and one k-point, which can make like atoms differ, it has 49% on C1 (mostly p), 12% on Zr1 (mostly d), 11% on O1 (mostly p) and 10% on Hf1 (mostly d), and 2% on the half of the atoms that is furthest from the defect.", "bonds_and_near_distances_that_change_most_Å_from_0_to_-1": ["Zr1–O9 2.423 → 2.680", "Zr1–C1 2.315 → 2.150", "O1–Hf2 3.069 → 2.906", "O1–C1 1.404 → 1.521", "O8–Hf1 2.197 → 2.289", "Al1–C1 2.210 → 2.131"], "columns": "atom | place at x = 0, in Å from the defect's middle | move to x = 1, in Å | moments at x = 0 and 1, in μB | Bader charges likewise", "nearest_atoms": ["Al1 | -0.51 -0.75 0.63 | 0.04 0.03 -0.07 | 0.03 0.00 | 2.58 2.57", "C1 | 0.51 0.75 -0.63 | 0.00 0.00 0.00 | 0.48 0.00 | -0.61 -1.12", "O2 | -1.96 -1.57 1.40 | 0.03 0.01 -0.03 | 0.00 0.00 | -1.49 -1.48", "O3 | 0.61 -1.92 1.56 | 0.02 0.02 -0.02 | 0.00 0.00 | -1.48 -1.47", "O4 | -0.18 0.36 2.13 | 0.01 0.01 0.00 | 0.00 0.00 | -1.46 -1.45", "O5 | 0.26 -1.80 -0.89 | -0.03 -0.12 -0.01 | 0.04 0.00 | -1.47 -1.47", "Hf1 | 1.96 2.18 0.27 | -0.06 -0.01 -0.03 | 0.10 0.00 | 2.68 2.65", "Zr1 | 1.53 -0.50 -2.30 | -0.09 0.05 0.14 | 0.09 0.00 | 2.65 2.56", "Zr2 | -0.87 2.06 -2.31 | 0.01 -0.02 0.08 | 0.02 0.00 | 2.69 2.68", "O6 | 0.32 3.27 -1.02 | -0.02 0.08 -0.01 | 0.03 0.00 | -1.37 -1.37", "O7 | -0.13 0.45 -3.25 | -0.01 0.03 -0.01 | 0.00 0.00 | -1.34 -1.35", "Hf2 | -3.45 2.17 0.33 | 0.04 -0.01 -0.01 | 0.00 0.00 | 2.75 2.75", "O8 | 3.20 3.51 1.51 | 0.01 0.03 0.02 | 0.01 0.00 | -1.39 -1.39", "O9 | 3.24 -1.60 -3.61 | 0.07 -0.07 -0.04 | 0.01 0.00 | -1.38 -1.37"]}, "curves_in_HSE06": {"columns": "x | Q in u½Å | the cell's energy in eV above its own minimum, of Al_Hf–C_O(0) | of Al_Hf–C_O(-1). Brackets mark a point that the curve leaves out, as one charge's electrons are changing their state there or before it, and a dash one that wasn't obtained.", "points": ["-1.62 | -4.34 | 2.617 | (5.126)", "-1.20 | -3.24 | 1.412 | 3.761", "-0.80 | -2.15 | 0.609 | 2.575", "-0.39 | -1.06 | 0.145 | 1.580", "0.00 | 0.00 | 0.000 | 0.831", "0.25 | 0.67 | 0.056 | 0.474", "0.50 | 1.34 | 0.223 | 0.214", "0.75 | 2.02 | 0.499 | 0.054", "1.00 | 2.69 | 0.879 | 0.000", "1.40 | 3.77 | 1.713 | 0.147", "2.21 | 5.95 | (4.215) | 1.412", "2.63 | 7.06 | (5.896) | 2.614"]}, "host_crystal": {"primitive_cell_Å": ["0.0000 5.0511 0.0000", "-0.0077 0.0000 5.0781", "5.2654 0.0000 -0.0080"], "supercell_matrix": [[-2, 1, -1], [1, -2, -1], [-1, -2, 1]], "nearest_image_Å": 12.5, "means_over_directions_in_r²SCAN": {"optical_permittivity": 4.88, "static_permittivity": 23.6, "mean_longitudinal_optical_phonon_meV": 83}, "masses_of_one_band_and_valley_in_HSE06": {"electron": {"density_of_states": 1.8, "harmonic_mean": 1.8}, "hole": {"density_of_states": 2.5, "harmonic_mean": 1.7}}}, "notes_on_the_results": {"notes_with_values_in_HSE06_unless_they_name_another_method": ["This Al_Hf–C_O(0) lies 0.29 eV above the lowest that was found at that charge, and so is metastable. The level between the two charges' lowest states is at 3.73 eV from the valence band's edge.", "Al_Hf–C_O(-1) is never the lowest charge (a negative U), by at least 0.16 eV: 0 and -3 are equal at 3.58 eV from the valence band's edge, though their lowest states and its own aren't all on one kind of site.", "In the search for starts Al_Hf–C_O(-1) had another spin within 0.1 eV, so its spin is undecided.", "In r²SCAN the search's lowest Al_Hf–C_O(-1) had a net spin of 2 μB, but that method's values here are at HSE06's spin."]}, "run_times": ["HSE06 relaxation and search for lower electronic states in our DFT code, 4 runs (144 atoms): 30 to 49 s each on one H100.", "HSE06 in our DFT code: both charges' relaxations, the points of both curves, and the searches for lower electronic states (144 atoms): 228 s on one H100.", "HSE06 relaxation of the perfect supercell, and band edges in the primitive cell, in our DFT code (144 atoms): 24 s on one H200.", "HSE06 electron–phonon couplings with the band edges in our DFT code (144 atoms): 146 s on one H100.", "DD-r²SCAN in our DFT code: both charges' relaxations, the points of both curves, and the searches for lower electronic states (144 atoms): 289 s on one H100.", "DD-r²SCAN relaxation of the perfect supercell, and band edges in the primitive cell, in our DFT code (144 atoms): 24 s on one H200.", "HISS in our DFT code: both charges' relaxations, the points of both curves, and the searches for lower electronic states (144 atoms): 315 s on one H100.", "HISS relaxation of the perfect supercell, and band edges in the primitive cell, in our DFT code (144 atoms): 34 s on one H200.", "r²SCAN in our DFT code: both charges' relaxations, the points of both curves, and the searches for lower electronic states (144 atoms): 1,743 s on 32 vCPUs (Intel Xeon Platinum 8488C).", "r²SCAN relaxation of the perfect supercell, and band edges in the primitive cell, in our DFT code (144 atoms): 17 s on 32 vCPUs (AMD EPYC)."]}